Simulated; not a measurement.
{"formula": "LiV2B6", "space_group": "P6/mmm", "property": "Bader charges", "method": {"name": "r²SCAN, with Bader's analysis of the density", "program": "our DFT code", "known_error": "In our tests on over 100 crystals, our DFT code's and VASP's mean charges of an element differed by 0.01 e in the median, and by about 0.3 e at most, in perchlorates, where our DFT code's match a calculation with all the electrons."}, "notes": ["A Bader charge is not an oxidation state: in a salt it's usually smaller, and in an alloy it also counts how the atoms share the space.", "Our own script averages the atoms' charges, and gives any maximum of the density on a bond between two like atoms of a non-metal or metalloid to those atoms.", "Electrons between the atoms, as in an electride, count as an atom's unless the density has a maximum there."], "caution": "The crystal's structure or ground state is in some doubt; see the notes after the results.", "values": {"mean_charges_e": {"Li": 0.86, "V": 1.37, "B": -0.6}, "mean_basin_volumes_Å3": {"Li": 2.6, "V": 8.2, "B": 8.5}}, "structure": {"cell": {"a": 5.155, "c": 3.045}, "sites": [["Li", "1a", 0, 0, 0], ["V", "2c", "1/3", "2/3", 0], ["B", "6k", 0.3333, 0, 0.5]], "relaxed_in": "r²SCAN", "starting_structure": "a calculated one from the Alexandria database"}, "ground_state": {"method": "r²SCAN", "program": "our DFT code", "energy_above_hull_meV_per_atom": 33, "magnetic_order": "none"}, "notes_on_the_results": {"notes": ["The remaining notes are on the crystal's structure and ground state.", "The crystal lies 33 meV per atom above another structure of this formula, one from our own calculations in space group R-3m."]}, "run_times": {"this_property": ["Our DFT code, r²SCAN single point with Bader charges (9 atoms, 1,600 k-points): 15 s on 4 vCPUs (Intel Xeon)."]}}